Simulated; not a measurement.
{"formula": "WCo3", "space_group": "P6_3/mmc", "property": "surface energy and work function", "of": {"face": "(1 0 -1 0)", "termination": "2 Co, with WCo at 0.73 Å beneath it as cut"}, "method": {"name": "r²SCAN on a slab", "program": "dft", "known_error": "In our r²SCAN tests on four faces of Fe and Ni, work functions were 0.25 to 1.0 eV too low, and Fe's mean surface energy matched measurement; other magnets' are untested."}, "notes": ["The slab was started in the crystal's magnetic order, and no other was tried at the face.", "The surface stress is rough: in our test on one face of a metal, it went from 0.8 to 1.9 N/m with the mesh and the thickness.", "The moments are sizes, for each element's outermost atoms, however deep those lie. Each is within a sphere whose radius is about 0.4 of its atom's shortest bond, so a change in that bond at the face changes the value by that alone.", "The cut breaks 38.0 Co–Co (2.46 to 2.51 Å) and 19.0 W–Co (2.53 Å) bonds per nm², for the two new faces together.", "The slab is bare and stoichiometric. A learned potential (PET-OMat) chose its cut and starting positions, from which r²SCAN relaxed it. A reconstruction may have been missed, and no other thickness was tried.", "The values leave out spin–orbit coupling.", "The remaining notes are on the crystal's structure and ground state.", "r²SCAN puts the magnetic metals Cr, Fe and Co too low in energy beside many of their compounds, so one that has been made can seem unstable, most of all where that element is among its competing phases.", "A non-collinear magnetic order, of which none was calculated, may be lower.", "r²SCAN can give a metal moments that are too large, or that the real one lacks, and can choose the wrong order."], "caution": "The crystal's structure or ground state is in some doubt; see the notes after the results.", "values": {"surface_energy_J_per_m2": 2.71, "work_function_eV": 4.73, "tensile_surface_stress_averaged_over_directions_N_per_m": 2.1, "outer_atoms_move_out_from_slab_middle_A": {"Co": -0.01}, "moment_within_spheres_of_topmost_atoms_μB": {"Co": 1.64}, "their_moment_within_spheres_in_the_crystal_μB": {"Co": 1.13}}, "structure": {"cell": {"a": 5.071, "c": 4.131}, "sites": [["W", "2c", "1/3", "2/3", 0.25], ["Co", "6h", 0.8373, 0.6746, 0.25]], "relaxed_in": "r²SCAN", "starting_structure": "a measured one from the Crystallography Open Database", "slab": {"atoms": 32, "thickness_A": 17.5, "surface_cell": {"a": 4.13, "b": 5.1, "gamma": 90.0}}}, "ground_state": {"method": "r²SCAN", "program": "dft", "energy_above_hull_meV_per_atom": 88, "magnetic_order": "antiferromagnetic"}, "notes_on_the_results": {"notes": ["The remaining notes are on the crystal's structure and ground state.", "Learned potentials relaxed some other structures of this formula and put them higher, and DFT didn't calculate them, so one may still be lower.", "In its magnetic order, a distortion strains the crystal by up to 0.6% and shifts atoms by up to 0.01 Å, which is averaged out in the structure that is given."]}, "run_times": {"this_property": ["The learned potential PET-OMat, first guess at the structure, which DFT may not use (16 atoms): 7 s on 4 vCPUs (AMD EPYC).", "The learned potential PET-OMat, screening and relaxations of candidate slabs, 3 runs (at most 96 atoms): from 28 s (1 face) to 68 s (9 faces) on 16 vCPUs (AMD EPYC), summing to 2.1 min.", "r²SCAN relaxation in a fixed cell, 4 runs (spin-polarised, cell with vacuum): from 10 min (48 atoms, 40 k-points, 5 steps) to 33 min (64 atoms, 24 k-points, 5 steps) on 16 vCPUs (AMD EPYC), summing to 88 min.", "r²SCAN single point, 5 runs (spin-polarised): from 86 s (16 atoms, 1,232 k-points) to 17 min (48 atoms, 77 k-points, cell with vacuum) on 16 vCPUs (AMD EPYC), summing to 30 min.", "r²SCAN single point, 2 runs (64 atoms, 54 k-points, spin-polarised, cell with vacuum): 20 to 24 min each on 32 vCPUs (AMD EPYC).", "Together these used 55 vCPU-hours.", "These runs were for 4 cuts of its faces together."]}}